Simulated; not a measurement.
{"formula": "Ca2CeN2", "space_group": "R-3m", "property": "plasma frequency and Fermi velocity", "method": {"name": "r²SCAN+rVV10", "program": "The DFT code and BoltzTraP2 26.3.1", "known_error": "In our tests on 28 metals, its plasma frequencies missed the measured ones by 13% in the median and were mostly too high, most of all in the magnets Fe and FeSn, at 1.7 and 2.6 times the measured."}, "notes": ["BoltzTraP2 interpolated the bands from 595 irreducible k-points. The sums over the Fermi surface are at 300 K, without spin–orbit coupling. The plasma frequency is Drude's, unscreened. All electrons are taken to have one mean free path λ, which isn't calculated. Correlations that make electrons heavier are left out.", "These are the figures of the magnetic order that is given, and can change much with that order.", "Where Ce's 4f states lie at the Fermi level, their correlation can make the real velocity and plasma frequency far lower.", "The remaining notes are on the crystal's structure and ground state.", "r²SCAN leaves the 4f electron of trivalent Ce at the Fermi level, which can make an insulator a metal. A partly filled 4f shell has several states in r²SCAN, and a calculation can end in one that is up to 0.1 eV per atom above the lowest.", "r²SCAN+rVV10 can give a metal moments that are too large, or that the real one lacks, and can choose the wrong order."], "caution": "The crystal's structure or ground state is in some doubt; see the notes after the results.", "structure": {"cell": {"a": 3.581, "c": 27.538}, "sites": [["Ca", "6c", 0, 0, 0.2326], ["Ce", "3a", 0, 0, 0], ["N", "6c", 0, 0, 0.3842]], "relaxed_in": "r²SCAN+rVV10", "starting_structure": "a calculated one from the Alexandria database"}, "values": {"plasma_frequency_eV": 2.48, "rms_fermi_velocity_1e5_m_per_s": 2.93, "resistivity_times_mean_free_path_1e-16_ohm_m2": 27.4, "lowest_plasma_frequency_eV": 0.83, "highest_plasma_frequency_eV": 2.97, "resistivity_times_mean_free_path_along_best_axis_1e-16_ohm_m2": 19.4, "resistivity_times_mean_free_path_along_worst_axis_1e-16_ohm_m2": 166, "spin_polarisation_of_current_percent": -7}, "ground_state": {"method": "r²SCAN+rVV10", "program": "dft", "energy_above_hull_meV_per_atom": 6, "magnetic_order": "ferromagnetic", "kind_of_order_is_decided_in_this_method": false}, "notes_on_the_results": {"notes": ["The plasma frequency is 2.97 eV in the ab plane and 0.83 along c, with a root mean square of 2.48.", "The resistivity times λ is 19.4 × 10⁻¹⁶ Ω m² in the ab plane and 166 along c, with a harmonic mean of 27.4.", "The mean plasma frequency is 1.69 eV for the majority spin and 1.81 eV for the minority spin, which add in squares. In these sums the two spins have 0.46 and 0.10 states per eV and atom, with root-mean-square velocities of 2.20 and 5.16 × 10⁵ m/s. With one relaxation time, the current's spin polarisation is 7%, in favour of the minority spin.", "The remaining notes are on the crystal's structure and ground state.", "The magnetic order is undecided, since the lowest states are too close to rank with confidence."]}, "run_times": {"this_property": ["r²SCAN+rVV10 single point with band energies, 5 runs (5 atoms, 968 k-points, spin-polarised): from 11 s (bands at 88 k-points) to 29 s (bands at 320 k-points) on 16 vCPUs, summing to 97 s.", "BoltzTraP2, band interpolation and Boltzmann transport, 3 runs (5 atoms, 5 bands): from 5 s (88 irreducible k-points) to 9 s (595 irreducible k-points) on 4 vCPUs (Intel Xeon), summing to 20 s.", "Together these used 27 vCPU-minutes."]}}